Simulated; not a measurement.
{"formula": "LaAgOS", "space_group": "P4bm", "property": "refractive index and optical absorption", "method": {"name": "r²SCAN by independent particles, moved to HSE06's gap, without excitons, local fields, phonons or spin–orbit coupling", "program": "dft", "known_error": "In our tests on 54 crystals with direct gaps over 1.2 eV, it missed the refractive index measured below the gap by 3% on average, while Abbe numbers were about a quarter too high, and absorption near the edge was often only half the measured."}, "notes": ["r²SCAN misplaces the f levels of La, so the transitions from or to them are unreliable.", "The onsets share the error of HSE06's gap. In our tests on 80 compounds of Cu or Ag, HSE06 missed the measured gap by 0.35 eV on average, and was usually too narrow.", "The remaining notes are on the crystal's structure and ground state.", "r²SCAN puts Cu's and Ag's filled d levels too high, so such a compound's gap is typically 0.6 to 1.1 eV too narrow, and can close."], "values": {"refractive_index_at_long_wavelengths": 2.45, "electronic_permittivity": 6.02, "refractive_index_at_589_nm": 2.6, "refractive_index_at_589_nm_by_polarisation": {"across c": 2.59, "along c": 2.61}, "birefringence_at_long_wavelengths": 0.014, "birefringence_at_589_nm": 0.019, "abbe_number": null, "onset_of_direct_absorption_at_1_per_μm_eV": 2.76, "onset_above_band_gap_eV": 0.05, "onset_of_direct_absorption_at_10_per_μm_eV": 3.53, "direct_absorption_at_589_nm_per_μm": 0, "efficiency_of_an_ideal_solar_cell_0.5_μm_thick_by_direct_absorption_percent": 7.4}, "structure": {"cell": {"a": 5.73, "c": 9.263}, "sites": [["Ag", "4c", 0.1933, 0.6933, 0], ["La", "2a", 0, 0, 0.3728], ["La", "2b", 0.5, 0, 0.6405], ["O", "4c", 0.2496, 0.7496, 0.5097], ["S", "2a", 0, 0, 0.8203], ["S", "2b", 0.5, 0, 0.2116]], "relaxed_in": "r²SCAN", "starting_structure": "a calculated one from the Open Quantum Materials Database"}, "ground_state": {"method": "r²SCAN", "program": "dft", "energy_above_hull_meV_per_atom": 0, "magnetic_order": "none"}, "notes_on_the_results": {"notes": ["Every transition is moved up by 0.60 eV, which makes the least direct gap 2.71 eV, as in HSE06. That is also its band gap.", "The transition across r²SCAN's least direct gap, at Γ, is allowed: its Kane energy 2|p|²/m is 2.16 eV, as a mean over polarisations (3.2 across c and 0.00 along c). That is summed over the 2 transitions within about 0.03 eV of the lowest.", "Some polarisation reaches 1 per μm at 2.74 eV, and at 3.25 eV all of them do, a spread of 0.52 eV. By axis, it is first reached at 2.74 eV across c and 3.25 eV along c.", "Up to 10 eV, the mean ε₂, smoothed, has peaks of 8.0 at 4.5 eV, 7.1 at 5.2 eV, 6.3 at 6.6 eV and 7.3 at 7.8 eV.", "The mean index rises by 0.1403 from 656 to 486 nm, for an Abbe number of 11.4, which doesn't count, since the crystal absorbs at or near those wavelengths.", "Sunlight (AM1.5G) offers 3.9 mA/cm² above the band gap of 2.71 eV, of which a film 500 nm thick on a mirror, with no reflection at its front, absorbs 3.3. With only the radiative loss of a perfect absorber with that gap, a film's efficiency would be 7.4%.", "The remaining notes are on the crystal's structure and ground state.", "The crystal's relaxation began in space group Pba2 with 16 atoms in the primitive cell, and ended within 0.03 Å of the higher symmetry of space group P4bm."]}, "run_times": {"this_property": ["HSE06 single point (16 atoms, 32 k-points): 33 s on 16 vCPUs (AMD EPYC).", "r²SCAN single point with independent-particle optics, 2 runs (16 atoms, 75 k-points): 44 s (1 k-point for the optics, 74 empty bands) and 18 min (108 empty bands) on 4 vCPUs (AMD EPYC).", "Together these used 85 vCPU-minutes."]}}